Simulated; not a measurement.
{"formula": "Ti2Mo", "space_group": "Pnma", "property": "relaxed structure and formation energy", "method": {"name": "r²SCAN", "program": "dft", "known_error": "On alloys and other crystals with few anions or none in our tests, it missed measured formation enthalpies by 0.05 eV per atom and volumes by 1.5% on average. Its competing phases and elements may have used any of our builds. Put on one zero, their energies agreed within 0.13 meV per atom in nine of ten, but about one magnetic run in fifty ended in another state."}, "notes": ["A learned potential took the relaxation's first steps, and DFT finished it. No distortion of lower symmetry was looked for, except any that an order of spins or orbitals brings, so the crystal may be unstable against one.", "The hull is built from a list of measured and predicted phases of these elements, in the same method. Most of those were relaxed by a learned potential and then loosely by DFT, which in a few left the potential's cell as it was.", "In our tests the cohesive energies of 22 transition metals missed by 0.4 eV per atom on average, and a compound carries its elements' errors in proportion.", "The states at the Fermi level are averaged over about 0.1 eV.", "A label such as Ti1 counts that element's sites, in the structure's order.", "The formation energy is relative to ω-Ti (lower in r²SCAN than its usual form) and bcc Mo."], "structure": {"cell": {"a": 5.46, "b": 4.473, "c": 8.047}, "sites": [["Ti", "4c", 0.0439, 0.25, 0.2226], ["Ti", "4c", 0.1715, 0.25, 0.5609], ["Mo", "4c", 0.1737, 0.25, 0.8978]], "relaxed_in": "r²SCAN", "before_relaxation": {"source": "a calculated one from the Alexandria database", "space_group": "Pnma", "cell": {"a": 5.485, "b": 4.484, "c": 8.037}, "sites": [["Ti", "4c", 0.0439, 0.25, 0.2228], ["Ti", "4c", 0.171, 0.25, 0.5616], ["Mo", "4c", 0.1731, 0.25, 0.8986]]}}, "values": {"formation_energy_eV_per_atom": -0.047, "energy_above_hull_meV_per_atom": 40, "cohesive_energy_eV_per_atom": 5.05, "band_gap_eV": 0.0, "states_at_fermi_level_per_eV_per_atom": 1.13, "unenhanced_sommerfeld_coefficient_mJ_per_K2_per_mol_of_atoms": 2.65, "density_g_per_cm3": 6.48, "volume_Å3_per_atom": 16.38, "magnetic_order": "none", "dimensions_of_bonding": 3, "is_polar": false, "nearest_neighbours_Å": {"Ti–Mo": 2.71}, "neighbours": {"Ti1": "5 Mo (3 at 2.71 and 2 at 3.06 Å) and 8 Ti at 2.77 to 3.07 Å", "Ti2": "5 Mo at 2.71 to 2.76 Å and 8 Ti at 2.81 to 3.08 Å", "Mo": "10 Ti at 2.71 to 3.06 Å and 2 Mo at 3.36 Å"}, "lowest_mixture_of_other_formulas": [{"formula": "Ti3Mo2", "space_group": "R-3m", "share_of_atoms": 0.833, "formation_energy_eV_per_atom": -0.101, "structure_is_by_analogy": true}, {"formula": "Ti", "share_of_atoms": 0.167}], "energy_above_that_mixture_meV_per_atom": 37}, "notes_on_the_results": {"notes": ["The crystal lies 40 meV per atom above another structure of this formula, one built by analogy with a form of TiTaMo, in space group C2/m. That structure has a formation energy of −0.087 eV per atom and 16.3 Å³ per atom, and is listed with 6 atoms in its primitive cell. On its own mesh of k-points, that structure's gap is zero in r²SCAN.", "No lower state came from starting with parallel or opposed spins. The first, coarse run had moments, which died in the relaxation."]}, "run_times": {"relaxation_and_ground_state": ["The learned potential PET-MAD, first guess at the structure, which DFT may not use (12 atoms): 10 s on 4 vCPUs (Intel Xeon).", "r²SCAN single point, 15 runs (12 atoms): from 19 s (180 k-points, light settings) to 67 s (180 k-points, spin-polarised, light settings) on 4 vCPUs (Intel Xeon), summing to 11 min.", "r²SCAN single point, 3 runs (12 atoms, 180 k-points, spin-polarised, light settings): 7 to 23 s each on 16 vCPUs, summing to 44 s.", "r²SCAN relaxation, 2 runs (12 atoms, 180 k-points, spin-polarised, 8 steps): 32 to 64 s each on 16 vCPUs (Intel Xeon).", "r²SCAN single point with band energies (12 atoms, 224 k-points, bands at 212 k-points): 16 s on 16 vCPUs (Intel Xeon).", "Together these used 88 vCPU-minutes."]}}